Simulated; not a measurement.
{"formula": "LaTaB4", "space_group": "P6/mmm", "property": "orbital make-up of the electronic states", "method": {"name": "r²SCAN, with Löwdin's projections of the states", "program": "our DFT code", "known_error": "In our tests on 61 crystals, our DFT code and VASP agreed within 0.05 eV on a centre and 1 point on a share nine times in ten, but another choice of orbitals often changes a share by 10 to 60% of itself, and typically moves a centre by 0.1 eV, or by 0.3 for an early metal's d and 0.7 for a metal's p."}, "notes": ["Our DFT code projects the states on free atoms' orbitals, made orthogonal by Löwdin's method, and our own script averages over energy, so counts and shares are approximate.", "A shell's centre is the mean energy of the middle 80% of its filled states, over all its element's atoms, and its marks are the means around their 10% and 90% points. Its count includes its share of the bonds, so a formally empty shell has one too.", "Energies are from the Fermi level, and states are counted down to −12 eV, or −17 for La 5d, Ta 5d and B 2p. A shell may have gaps between its marks, so its centre is a mean and needn't be a level. Weight in a distant band can pull a mark far out, and the centre too.", "Densities of states are of both spins, and are converged to about 5%, except beside narrow peaks and in dips. Those at the Fermi level are averaged over about 0.1 eV, so beside a steep edge they take in its tail.", "The rest of the states lies in shells that aren't named, such as most elements' outer s, or in no orbital, as between the atoms. Most metals' empty p shells aren't projected on, so their neighbours' counts and shares take in part of that weight.", "The d shell of La is wide enough to take in part of the neighbours' states, so its weight in the filled states and at the Fermi level can be too high.", "The f shell of La is empty in the free atom, so its count is mixed in from other states, and its weight in the filled states and at the Fermi level depends much on the projection.", "These states are calculated without spin–orbit coupling, which would split Ta 5d."], "values": {"filled_shells": {"La 5d": {"electrons_per_atom": 2.2, "centre_eV": -3.04, "lower_mark_eV": -10.4, "upper_mark_eV": -0.7}, "La 4f": {"electrons_per_atom": 0.3, "centre_eV": -1.89, "lower_mark_eV": -5.5, "upper_mark_eV": -0.4}, "Ta 5d": {"electrons_per_atom": 3.8, "centre_eV": -4.49, "lower_mark_eV": -9.6, "upper_mark_eV": -1.2}, "B 2p": {"electrons_per_atom": 2.4, "centre_eV": -4.86, "lower_mark_eV": -9.8, "upper_mark_eV": -2.0}}, "states_at_the_fermi_level_per_eV_per_atom": 0.15, "mean_states_per_eV_per_atom_in_ranges_from_the_fermi_level": {"−1.5 to 0 eV": 0.22, "−0.3 to 0 eV": 0.11, "0 to 0.3 eV": 0.16, "0 to 1.5 eV": 0.28}, "shares_at_the_fermi_level_percent": {"La 5d": 34, "Ta 5d": 29, "B 2p": 20, "La 4f": 11, "the rest": 6}, "states_at_the_fermi_level_per_eV_per_atom_of_its_element": {"La 5d": 0.3, "La 4f": 0.094, "Ta 5d": 0.25, "B 2p": 0.045}}, "structure": {"cell": {"a": 3.14, "c": 7.826}, "sites": [["La", "1a", 0, 0, 0], ["Ta", "1b", 0, 0, 0.5], ["B", "4h", "1/3", "2/3", 0.2898]], "relaxed_in": "r²SCAN", "starting_structure": "a calculated one from the Open Quantum Materials Database"}, "ground_state": {"method": "r²SCAN", "program": "our DFT code", "energy_above_hull_meV_per_atom": 52, "magnetic_order": "none"}, "notes_on_the_results": {"notes": ["Within 1.5 eV of the Fermi level the density of states, per eV and atom and averaged over about 0.1 eV, is highest (0.44) at +0.75 eV. Within 1.5 eV of the Fermi level it is lowest (0.10) at −0.25 eV."]}, "run_times": {"this_property": ["Our DFT code, r²SCAN single point with density of states (6 atoms, 845 k-points, 5,184-point k-mesh for the density of states): 17 s on 4 vCPUs (AMD EPYC)."]}}